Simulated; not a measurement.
{"formula": "CoNiCuGa", "space_group": "F-43m", "property": "relaxed structure and formation energy", "method": {"name": "r²SCAN", "program": "dft", "known_error": "On magnetic metals in our tests, it missed measured formation enthalpies by 0.08 eV per atom and volumes by 2% on average. Its competing phases and elements may have used any of our builds. Put on one zero, their energies agreed within 0.13 meV per atom in nine of ten, but about one magnetic run in fifty ended in another state."}, "notes": ["A learned potential took the relaxation's first steps, and DFT finished it. No distortion of lower symmetry was looked for, except any that an order of spins or orbitals brings, so the crystal may be unstable against one.", "The hull is built from a list of measured and predicted phases of these elements, in the same method. Most of those were relaxed by a learned potential and then loosely by DFT, which in a few left the potential's cell as it was.", "In our tests the cohesive energies of 22 transition metals missed by 0.4 eV per atom on average, and a compound carries its elements' errors in proportion.", "The states at the Fermi level are averaged over about 0.1 eV.", "Our list of phases has no other structure of this formula, so none was compared.", "r²SCAN puts the magnetic metals Cr, Fe and Co too low in energy beside many of their compounds, so one that has been made can seem unstable, most of all where that element is among its competing phases. In our tests, the formation energies of CoSb, Co₂P, Zr₂Co, HfCo₂, FeGe, FeSi and Cr₃Si lay about 0.1 to 0.2 eV per atom above measured ones, but those of Pt's alloys with Cr or Fe (CrPt₃, FePt, FePt₃ and Fe₃Pt) lay about as far below.", "r²SCAN can give a metal moments that are too large, or that the real one lacks, and can choose the wrong order."], "structure": {"cell": {"a": 5.698}, "sites": [["Co", "4a", 0, 0, 0], ["Ni", "4b", 0.5, 0.5, 0.5], ["Cu", "4c", 0.25, 0.25, 0.25], ["Ga", "4d", 0.75, 0.75, 0.75]], "relaxed_in": "r²SCAN", "before_relaxation": {"source": "a calculated one from the Alexandria database", "space_group": "F-43m", "cell": {"a": 5.713}, "sites": [["Co", "4a", 0, 0, 0], ["Ni", "4b", 0.5, 0.5, 0.5], ["Cu", "4c", 0.25, 0.25, 0.25], ["Ga", "4d", 0.75, 0.75, 0.75]]}}, "values": {"formation_energy_eV_per_atom": -0.115, "energy_above_hull_meV_per_atom": 86, "cohesive_energy_eV_per_atom": 4.14, "band_gap_eV": 0.0, "states_at_fermi_level_per_eV_per_atom": 0.4, "unenhanced_sommerfeld_coefficient_mJ_per_K2_per_mol_of_atoms": 0.93, "density_g_per_cm3": 9.01, "volume_Å3_per_atom": 11.56, "magnetic_order": "antiferromagnetic", "kind_of_order_is_decided_in_this_method": true, "net_moment_μB_per_formula_unit": 0.0, "dimensions_of_bonding": 3, "is_polar": false, "nearest_neighbours_Å": {"Co–Cu": 2.47, "Ni–Cu": 2.47, "Ni–Ga": 2.47}, "neighbours": {"Co": "4 Cu at 2.47 Å, 4 Ga at 2.47 Å and 6 Ni at 2.85 Å", "Ni": "4 Cu at 2.47 Å, 4 Ga at 2.47 Å and 6 Co at 2.85 Å", "Cu": "4 Co at 2.47 Å, 4 Ni at 2.47 Å and 6 Ga at 2.85 Å", "Ga": "4 Ni at 2.47 Å, 4 Co at 2.47 Å and 6 Cu at 2.85 Å"}, "lowest_mixture_of_other_formulas": [{"formula": "NiGa", "space_group": "P6/mmm", "share_of_atoms": 0.5, "formation_energy_eV_per_atom": -0.402, "structure_is_by_analogy": true}, {"formula": "Co", "share_of_atoms": 0.25}, {"formula": "Cu", "share_of_atoms": 0.25}], "energy_above_that_mixture_meV_per_atom": 86}, "notes_on_the_results": {"notes": ["The formation energy is relative to ferromagnetic fcc Co (lower in r²SCAN than its usual form), ferromagnetic fcc Ni, fcc Cu and α-Ga.", "The NiGa in the mixture lies 41 meV per atom below a measured form, which is in space group Pm-3m (COD 1523760)."]}, "run_times": {"relaxation_and_ground_state": ["The learned potential PET-OMat, first guess at the structure, which DFT may not use (4 atoms): 12 s on 4 vCPUs (AMD EPYC).", "r²SCAN single point, 8 runs: from 6 s (4 atoms, 1,024 k-points, light settings) to 48 s (16 atoms, 256 k-points, spin-polarised, light settings) on 4 vCPUs (AMD EPYC), summing to 3.0 min.", "r²SCAN relaxation (4 atoms, 9×9×9 k-mesh, spin-polarised, 5 steps): 13 s on 4 vCPUs (AMD EPYC).", "r²SCAN relaxation (4 atoms, 17×17×17 k-mesh, spin-polarised, 4 steps): 13 s on 16 vCPUs (AMD EPYC).", "r²SCAN single point with band energies (8 atoms, 864 k-points, bands at 213 k-points, spin-polarised): 23 s on 16 vCPUs (AMD EPYC).", "Together these used 23 vCPU-minutes."]}}